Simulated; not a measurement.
{"material": "amorphous TaYO₄ on SiGe₃", "family": "amorphous insulators on silicon, germanium and other cubic channels", "design": {"channel": "SiGe3", "host": "Ta", "guest": "Y", "share": 0.5, "nitrogen": 0}, "what": "one periodic stack of amorphous TaYO₄ and SiGe₃(001), with two interfaces", "formula": "Ta19Y19Ge64O92Si24", "method": "A stack is periodic, with two abrupt interfaces on SiGe₃(001), and has no native oxide, interlayer, hydrogen or fixed charge. The insulator has just enough extra anions to take the electrons of the faces' cut bonds. The channel is an unstrained, ordered cell of eight atoms, and not a random alloy. The insulator was melted and quenched between the faces by the learned potential PET-MAD, with every mass set to 25 u, under restraints that keep the channel whole, its back bonds free of anions, the anions apart and the film unpolarised. Then r²SCAN relaxed it for up to about eight steps at one k-point, with the channel's inner planes held, and lined up the two sides by the potentials at their atoms. The insulator's edges are medians over 6 cells of the glass alone, which PET-MAD quenched and r²SCAN relaxed. They are from PBE0 with 1/ε∞ of exact exchange, in one snapshot of PET-MAD's zero-point and 300 K vibrations. The channel's edges are HSE06's at r²SCAN's lattice, with the valence edge raised as spin–orbit coupling raises r²SCAN's. The code is our DFT code, but for the channel's lattice and spin–orbit shift and the glass's ε∞, which are VASP's.", "check_against_measurements": {"summary": "This method failed its check, against internal photoemission from one group on 12 channels and photoemission from seven groups on silicon. Between channels, a change in the insulator's conduction edge over the channel's valence edge was 0.68 eV off (root mean square), where 0.5 was allowed and predicting no change gives 0.70. A change of insulator was 0.69 eV off for electrons, against 0.64, and 0.87 for holes, against 0.92. Without silica, both were about twice as far off as predicting no change. Against internal photoemission, the conduction edges of insulators other than silica lay 0.5 eV too low on silicon, on average, and 0.5 eV too high on germanium. Barriers for holes were 0.7 eV too high on average, and Al₂O₃'s and HfO₂'s on silicon 0.9 to 2.3 eV too high. Nine of the alloy channels weren't compared, SiGe among them. The channel's gap, which the barrier for electrons subtracts, is unchecked, as are the density, the permittivity and the bonds.", "properties": {}}, "caveats": ["The potential feels no long-range field, and it sets where the ions near the interface end up, and so the interface's dipole. Melting eight pairs again in r²SCAN moved their mean barriers by up to 0.7 eV, and the standard errors leave that out.", "A stack has a gap if r²SCAN gives it over 0.3 eV at its one k-point. The others are averaged in, and the mean is unsound if they are the majority.", "By our own rule, a cell is partly crystallised if its cations' strongest Bragg peak is over half a perfect crystal's. Glassy ones have 0.15 to 0.4 of it, and some lie between.", "The hybrid's gaps of these glasses can miss those of real films by about 2 eV either way. Silica's is 9.9 eV against a measured 8.9 (Afanas'ev and Stesmans, 2000)."], "this_stack": {"electron_barrier_ev": 1.905, "hole_barrier_ev": 3.205, "r2scan_gap_at_one_k_point_ev": 0.972}, "mean_of_all_stacks": {"electron_barrier_ev": 1.85, "hole_barrier_ev": 3.262, "percent_with_a_gap": 100.0}, "partly_crystallised": false, "strongest_bragg_peak_of_the_cations": 0.2, "mean_atom_of_the_channel_faces": {"bonds_to_insulator_anions": 2.062, "bonds_to_insulator_cations": 0.0, "bonds_along_the_face": 0.0, "share_with_under_four_bonds": 0.0}, "largest_force_left_ev_angstrom": 0.511, "quench_ps": 13.8, "structure_from_learned_potential": {"lattice_angstrom": [[11.229, 0.0, 0.0], [0.0, 11.229, 0.0], [0.0, 0.0, 32.132]], "sites_fractional": [["Ge", 0.9895, 0.9753, 0.4362], ["Ge", 0.2572, 0.2683, 0.4339], ["Ge", 0.0198, 0.5324, 0.4332], ["Ge", 0.2393, 0.752, 0.429], ["Ge", 0.5251, 0.0188, 0.4406], ["Ge", 0.7331, 0.2367, 0.4417], ["Ge", 0.48, 0.4656, 0.4377], ["Ge", 0.7725, 0.7708, 0.4347], ["Ge", 0.3771, 0.1233, 0.3952], ["Ge", 0.383, 0.6211, 0.3944], ["Ge", 0.8719, 0.1238, 0.3965], ["Ge", 0.8681, 0.624, 0.3902], ["Si", 0.1266, 0.3847, 0.3916], ["Si", 0.1271, 0.8848, 0.3871], ["Si", 0.6239, 0.3687, 0.3933], ["Si", 0.6353, 0.8873, 0.3934], ["Si", 0.2549, 0.0052, 0.3491], ["Si", 0.2523, 0.5037, 0.3497], ["Si", 0.7527, 0.0043, 0.3495], ["Si", 0.7451, 0.4944, 0.3503], ["Ge", 0.0001, 0.2521, 0.352], ["Ge", 0.9995, 0.7515, 0.3484], ["Ge", 0.5004, 0.2478, 0.3499], ["Ge", 0.5068, 0.7554, 0.3521], ["Ge", 0.1264, 0.1236, 0.3058], ["Ge", 0.3736, 0.3764, 0.3058], ["Ge", 0.1264, 0.6236, 0.3058], ["Ge", 0.3736, 0.8764, 0.3058], ["Ge", 0.6264, 0.1236, 0.3058], ["Ge", 0.8736, 0.3764, 0.3058], ["Ge", 0.6264, 0.6236, 0.3058], ["Ge", 0.8736, 0.8764, 0.3058], ["Ge", 0.0014, 0.9986, 0.2611], ["Ge", 0.2486, 0.2514, 0.2611], ["Ge", 0.0014, 0.4986, 0.2611], ["Ge", 0.2486, 0.7514, 0.2611], ["Ge", 0.5014, 0.9986, 0.2611], ["Ge", 0.7486, 0.2514, 0.2611], ["Ge", 0.5014, 0.4986, 0.2611], ["Ge", 0.7486, 0.7514, 0.2611], ["Ge", 0.3736, 0.1236, 0.2174], ["Ge", 0.3736, 0.6236, 0.2174], ["Ge", 0.8736, 0.1236, 0.2174], ["Ge", 0.8736, 0.6236, 0.2174], ["Si", 0.1264, 0.3764, 0.2174], ["Si", 0.1264, 0.8764, 0.2174], ["Si", 0.6264, 0.3764, 0.2174], ["Si", 0.6264, 0.8764, 0.2174], ["Si", 0.2486, 0.9986, 0.1747], ["Si", 0.2486, 0.4986, 0.1747], ["Si", 0.7486, 0.9986, 0.1747], ["Si", 0.7486, 0.4986, 0.1747], ["Ge", 0.0014, 0.2514, 0.1747], ["Ge", 0.0014, 0.7514, 0.1747], ["Ge", 0.5014, 0.2514, 0.1747], ["Ge", 0.5014, 0.7514, 0.1747], ["Ge", 0.1264, 0.1236, 0.1311], ["Ge", 0.3736, 0.3764, 0.1311], ["Ge", 0.1264, 0.6236, 0.1311], ["Ge", 0.3736, 0.8764, 0.1311], ["Ge", 0.6264, 0.1236, 0.1311], ["Ge", 0.8736, 0.3764, 0.1311], ["Ge", 0.6264, 0.6236, 0.1311], ["Ge", 0.8736, 0.8764, 0.1311], ["Ge", 0.0065, 0.9926, 0.084], ["Ge", 0.2514, 0.2495, 0.0838], ["Ge", 0.0018, 0.5012, 0.084], ["Ge", 0.2491, 0.7507, 0.085], ["Ge", 0.5029, 0.9979, 0.0868], ["Ge", 0.7493, 0.2494, 0.0857], ["Ge", 0.4995, 0.5022, 0.0857], ["Ge", 0.7535, 0.7473, 0.0826], ["Ge", 0.3753, 0.1151, 0.0414], ["Ge", 0.3509, 0.601, 0.042], ["Ge", 0.8676, 0.1087, 0.0428], ["Ge", 0.8823, 0.6234, 0.0345], ["Si", 0.131, 0.3802, 0.0399], ["Si", 0.1342, 0.8769, 0.0371], ["Si", 0.6274, 0.38, 0.0428], ["Si", 0.6215, 0.8732, 0.0419], ["Si", 0.2835, 0.9726, 0.994], ["Si", 0.1857, 0.4853, 0.9788], ["Si", 0.7194, 0.0134, 0.9984], ["Si", 0.7747, 0.4638, 0.9982], ["Ge", 0.9859, 0.2545, 0.0027], ["Ge", 0.0328, 0.7396, 0.9873], ["Ge", 0.5131, 0.2399, 0.0003], ["Ge", 0.474, 0.7501, 0.006], ["O", 0.4173, 0.7359, 0.8081], ["O", 0.6419, 0.1367, 0.9862], ["Ta", 0.2435, 0.055, 0.8342], ["O", 0.0972, 0.6132, 0.5629], ["Ta", 0.1277, 0.1134, 0.5228], ["Ta", 0.2942, 0.6061, 0.7852], ["O", 0.2812, 0.9975, 0.7795], ["O", 0.9416, 0.3304, 0.7231], ["O", 0.2682, 0.0405, 0.5316], ["O", 0.0627, 0.8394, 0.6211], ["Y", 0.1021, 0.4582, 0.689], ["Y", 0.3924, 0.8686, 0.7397], ["O", 0.175, 0.2081, 0.4754], ["Ta", 0.0978, 0.2909, 0.9023], ["Y", 0.3652, 0.4978, 0.899], ["O", 0.7128, 0.9913, 0.8115], ["Y", 0.6528, 0.8987, 0.6779], ["O", 0.1034, 0.4178, 0.9426], ["O", 0.6255, 0.1333, 0.8882], ["Ta", 0.4381, 0.797, 0.8709], ["O", 0.1705, 0.6995, 0.8085], ["O", 0.1169, 0.9268, 0.8468], ["Y", 0.8952, 0.4218, 0.5333], ["O", 0.1002, 0.6207, 0.6493], ["O", 0.3195, 0.4811, 0.9625], ["O", 0.4582, 0.5075, 0.7738], ["O", 0.4564, 0.9474, 0.4819], ["O", 0.7927, 0.0168, 0.5704], ["O", 0.1225, 0.6519, 0.4454], ["Ta", 0.9795, 0.2155, 0.6037], ["Ta", 0.18, 0.6985, 0.6048], ["O", 0.8581, 0.0869, 0.8796], ["O", 0.3078, 0.4992, 0.686], ["O", 0.5117, 0.3718, 0.8595], ["O", 0.7613, 0.1882, 0.7405], ["O", 0.2469, 0.3319, 0.8835], ["O", 0.057, 0.9456, 0.6991], ["Y", 0.9879, 0.7658, 0.6823], ["Ta", 0.3781, 0.6537, 0.6698], ["O", 0.7582, 0.3386, 0.89], ["O", 0.8867, 0.87, 0.8402], ["O", 0.8582, 0.4917, 0.7897], ["Ta", 0.4653, 0.0692, 0.6019], ["O", 0.5505, 0.9947, 0.7382], ["Y", 0.0149, 0.6106, 0.7779], ["O", 0.6006, 0.7997, 0.8472], ["O", 0.3156, 0.1075, 0.6203], ["O", 0.0305, 0.7804, 0.9348], ["O", 0.1389, 0.62, 0.9831], ["O", 0.7048, 0.7302, 0.4797], ["O", 0.4451, 0.7274, 0.5257], ["O", 0.7718, 0.99, 0.952], ["O", 0.3214, 0.0208, 0.7028], ["O", 0.2413, 0.8185, 0.4789], ["O", 0.5217, 0.5724, 0.671], ["Y", 0.7091, 0.1625, 0.5402], ["Y", 0.5902, 0.6303, 0.8121], ["Ta", 0.3609, 0.864, 0.5251], ["O", 0.4695, 0.2547, 0.9483], ["O", 0.4953, 0.7962, 0.6875], ["O", 0.9085, 0.8449, 0.4514], ["Y", 0.3596, 0.3246, 0.8138], ["O", 0.9766, 0.5881, 0.7144], ["Ta", 0.8048, 0.3565, 0.7524], ["O", 0.8537, 0.3451, 0.9833], ["O", 0.7641, 0.3175, 0.8138], ["O", 0.9294, 0.8211, 0.5513], ["O", 0.6813, 0.4177, 0.7237], ["O", 0.5153, 0.6204, 0.8826], ["Ta", 0.2692, 0.1426, 0.7386], ["O", 0.555, 0.4967, 0.4822], ["O", 0.3431, 0.9313, 0.8578], ["Y", 0.71, 0.9265, 0.8857], ["O", 0.3016, 0.7031, 0.8909], ["O", 0.005, 0.2038, 0.9472], ["O", 0.8382, 0.2694, 0.5789], ["O", 0.7262, 0.5133, 0.9532], ["Ta", 0.8223, 0.8593, 0.7811], ["O", 0.5367, 0.178, 0.5664], ["Y", 0.7964, 0.1892, 0.9352], ["O", 0.3641, 0.3677, 0.4547], ["Y", 0.191, 0.976, 0.6499], ["O", 0.9747, 0.5288, 0.4849], ["O", 0.9834, 0.3509, 0.867], ["O", 0.0405, 0.3349, 0.6354], ["O", 0.2157, 0.1974, 0.7957], ["O", 0.6332, 0.1225, 0.4652], ["O", 0.3778, 0.8643, 0.9847], ["Ta", 0.9726, 0.0239, 0.8439], ["O", 0.2193, 0.812, 0.5569], ["O", 0.9541, 0.0619, 0.7892], ["O", 0.5756, 0.0379, 0.6438], ["O", 0.3063, 0.5037, 0.8336], ["O", 0.268, 0.0434, 0.9508], ["O", 0.7942, 0.2835, 0.4898], ["Y", 0.6184, 0.6242, 0.5238], ["O", 0.7559, 0.7571, 0.9169], ["Ta", 0.6559, 0.6344, 0.9203], ["Y", 0.4798, 0.4288, 0.7127], ["O", 0.4523, 0.9273, 0.5722], ["O", 0.7589, 0.5263, 0.5496], ["O", 0.1398, 0.1902, 0.7085], ["O", 0.1037, 0.1368, 0.8659], ["O", 0.957, 0.793, 0.7586], ["O", 0.7822, 0.958, 0.7332], ["O", 0.3666, 0.1529, 0.8551], ["O", 0.0661, 0.257, 0.5503], ["O", 0.3854, 0.2633, 0.7407], ["Y", 0.4312, 0.0862, 0.916], ["O", 0.8294, 0.8504, 0.6431], ["O", 0.3208, 0.6905, 0.731], ["O", 0.2735, 0.8012, 0.6531], ["O", 0.7187, 0.7358, 0.7748], ["O", 0.5161, 0.904, 0.9096], ["O", 0.7249, 0.5585, 0.8632], ["Y", 0.0657, 0.7328, 0.5132], ["O", 0.0445, 0.0509, 0.5779], ["O", 0.3305, 0.6218, 0.6122], ["O", 0.0338, 0.0116, 0.4882], ["O", 0.9714, 0.5845, 0.8525], ["O", 0.5688, 0.1956, 0.8015], ["O", 0.1778, 0.5049, 0.7597], ["Ta", 0.6545, 0.0839, 0.7688], ["Y", 0.9567, 0.1021, 0.7139], ["Ta", 0.9135, 0.9234, 0.5946], ["O", 0.5488, 0.6859, 0.9615], ["Ta", 0.6387, 0.2692, 0.8545], ["O", 0.9342, 0.1001, 0.6448], ["Y", 0.1102, 0.7412, 0.8757], ["Ta", 0.8578, 0.4626, 0.8494]]}, "structure_after_r2scan": {"lattice_angstrom": [[11.229, 0.0, 0.0], [0.0, 11.229, 0.0], [0.0, 0.0, 32.132]], "sites_fractional": [["Ge", 0.9861, 0.9707, 0.4347], ["Ge", 0.2686, 0.2721, 0.4323], ["Ge", 0.014, 0.5247, 0.4319], ["Ge", 0.2324, 0.7444, 0.4274], ["Ge", 0.521, 0.0132, 0.443], ["Ge", 0.7302, 0.2336, 0.4426], ["Ge", 0.4863, 0.4674, 0.4373], ["Ge", 0.774, 0.769, 0.4355], ["Ge", 0.3796, 0.119, 0.3955], ["Ge", 0.384, 0.6214, 0.3954], ["Ge", 0.8678, 0.121, 0.3969], ["Ge", 0.8659, 0.622, 0.3899], ["Si", 0.127, 0.3804, 0.3921], ["Si", 0.126, 0.8818, 0.3867], ["Si", 0.625, 0.3666, 0.3934], ["Si", 0.6351, 0.8859, 0.3952], ["Si", 0.2539, 0.004, 0.3488], ["Si", 0.2525, 0.5037, 0.35], ["Si", 0.7501, 0.0023, 0.3494], ["Si", 0.7441, 0.493, 0.3495], ["Ge", 0.9994, 0.2493, 0.3518], ["Ge", 0.9973, 0.7501, 0.3479], ["Ge", 0.5008, 0.2467, 0.3495], ["Ge", 0.5069, 0.7549, 0.3521], ["Ge", 0.1264, 0.1236, 0.3058], ["Ge", 0.3736, 0.3764, 0.3058], ["Ge", 0.1264, 0.6236, 0.3058], ["Ge", 0.3736, 0.8764, 0.3058], ["Ge", 0.6264, 0.1236, 0.3058], ["Ge", 0.8736, 0.3764, 0.3058], ["Ge", 0.6264, 0.6236, 0.3058], ["Ge", 0.8736, 0.8764, 0.3058], ["Ge", 0.0014, 0.9986, 0.2611], ["Ge", 0.2486, 0.2514, 0.2611], ["Ge", 0.0014, 0.4986, 0.2611], ["Ge", 0.2486, 0.7514, 0.2611], ["Ge", 0.5014, 0.9986, 0.2611], ["Ge", 0.7486, 0.2514, 0.2611], ["Ge", 0.5014, 0.4986, 0.2611], ["Ge", 0.7486, 0.7514, 0.2611], ["Ge", 0.3736, 0.1236, 0.2174], ["Ge", 0.3736, 0.6236, 0.2174], ["Ge", 0.8736, 0.1236, 0.2174], ["Ge", 0.8736, 0.6236, 0.2174], ["Si", 0.1264, 0.3764, 0.2174], ["Si", 0.1264, 0.8764, 0.2174], ["Si", 0.6264, 0.3764, 0.2174], ["Si", 0.6264, 0.8764, 0.2174], ["Si", 0.2486, 0.9986, 0.1747], ["Si", 0.2486, 0.4986, 0.1747], ["Si", 0.7486, 0.9986, 0.1747], ["Si", 0.7486, 0.4986, 0.1747], ["Ge", 0.0014, 0.2514, 0.1747], ["Ge", 0.0014, 0.7514, 0.1747], ["Ge", 0.5014, 0.2514, 0.1747], ["Ge", 0.5014, 0.7514, 0.1747], ["Ge", 0.1264, 0.1236, 0.1311], ["Ge", 0.3736, 0.3764, 0.1311], ["Ge", 0.1264, 0.6236, 0.1311], ["Ge", 0.3736, 0.8764, 0.1311], ["Ge", 0.6264, 0.1236, 0.1311], ["Ge", 0.8736, 0.3764, 0.1311], ["Ge", 0.6264, 0.6236, 0.1311], ["Ge", 0.8736, 0.8764, 0.1311], ["Ge", 0.0044, 0.9935, 0.0848], ["Ge", 0.2483, 0.2502, 0.0853], ["Ge", 0.9977, 0.5041, 0.0848], ["Ge", 0.2521, 0.751, 0.0854], ["Ge", 0.5007, 0.9985, 0.0873], ["Ge", 0.7478, 0.2502, 0.0869], ["Ge", 0.4967, 0.5067, 0.0864], ["Ge", 0.7509, 0.748, 0.0834], ["Ge", 0.3724, 0.119, 0.0427], ["Ge", 0.3469, 0.5988, 0.0407], ["Ge", 0.861, 0.1078, 0.044], ["Ge", 0.8767, 0.6247, 0.0348], ["Si", 0.1256, 0.3797, 0.0424], ["Si", 0.1317, 0.8753, 0.0391], ["Si", 0.6243, 0.3815, 0.0455], ["Si", 0.6138, 0.8676, 0.0422], ["Si", 0.2755, 0.9777, 0.9971], ["Si", 0.1797, 0.4756, 0.9811], ["Si", 0.7086, 0.0136, 0.002], ["Si", 0.7659, 0.4665, 0.0004], ["Ge", 0.9758, 0.2578, 0.006], ["Ge", 0.0325, 0.7365, 0.9901], ["Ge", 0.5103, 0.2459, 0.0027], ["Ge", 0.4667, 0.7511, 0.0019], ["O", 0.4144, 0.7034, 0.8238], ["O", 0.6324, 0.1367, 0.9891], ["Ta", 0.2314, 0.0141, 0.8366], ["O", 0.0576, 0.5851, 0.5593], ["Ta", 0.1294, 0.118, 0.5183], ["Ta", 0.2877, 0.5794, 0.7948], ["O", 0.2618, 0.9741, 0.78], ["O", 0.9143, 0.3285, 0.7232], ["O", 0.2495, 0.0217, 0.5354], ["O", 0.06, 0.8146, 0.6214], ["Y", 0.0806, 0.439, 0.693], ["Y", 0.3569, 0.8573, 0.732], ["O", 0.194, 0.2142, 0.4773], ["Ta", 0.0995, 0.264, 0.906], ["Y", 0.3696, 0.4531, 0.9077], ["O", 0.675, 0.9692, 0.8134], ["Y", 0.6358, 0.8858, 0.6777], ["O", 0.1154, 0.4024, 0.9416], ["O", 0.6201, 0.1241, 0.8942], ["Ta", 0.4283, 0.7637, 0.8826], ["O", 0.1687, 0.6841, 0.8153], ["O", 0.0867, 0.9049, 0.845], ["Y", 0.8975, 0.4357, 0.5391], ["O", 0.0711, 0.5924, 0.6463], ["O", 0.3183, 0.4712, 0.9708], ["O", 0.4448, 0.4755, 0.7843], ["O", 0.446, 0.9439, 0.4845], ["O", 0.7938, 0.0174, 0.571], ["O", 0.1204, 0.6406, 0.4451], ["Ta", 0.9538, 0.2037, 0.6077], ["Ta", 0.1399, 0.6704, 0.6006], ["O", 0.8464, 0.0789, 0.8829], ["O", 0.2781, 0.488, 0.6897], ["O", 0.5049, 0.3421, 0.8646], ["O", 0.738, 0.1798, 0.7439], ["O", 0.2615, 0.2765, 0.8928], ["O", 0.0317, 0.9524, 0.6943], ["Y", 0.9919, 0.7571, 0.6856], ["Ta", 0.3512, 0.6374, 0.6746], ["O", 0.7562, 0.3265, 0.8929], ["O", 0.8583, 0.8672, 0.8422], ["O", 0.8616, 0.4744, 0.7933], ["Ta", 0.4527, 0.0518, 0.5998], ["O", 0.5184, 0.9882, 0.7379], ["Y", 0.0087, 0.6088, 0.784], ["O", 0.6058, 0.7533, 0.8668], ["O", 0.309, 0.0948, 0.6215], ["O", 0.034, 0.7862, 0.9385], ["O", 0.1245, 0.6075, 0.9824], ["O", 0.7072, 0.7363, 0.4818], ["O", 0.4344, 0.7166, 0.522], ["O", 0.7594, 0.987, 0.9557], ["O", 0.2898, 0.0241, 0.7031], ["O", 0.2276, 0.8159, 0.477], ["O", 0.494, 0.555, 0.6749], ["Y", 0.7032, 0.1641, 0.5397], ["Y", 0.5794, 0.5995, 0.8196], ["Ta", 0.3449, 0.8492, 0.5236], ["O", 0.469, 0.2699, 0.9504], ["O", 0.4761, 0.7845, 0.6841], ["O", 0.9158, 0.8361, 0.4537], ["Y", 0.3539, 0.294, 0.8196], ["O", 0.9836, 0.5874, 0.7195], ["Ta", 0.7843, 0.3462, 0.7569], ["O", 0.8494, 0.3515, 0.9844], ["O", 0.7637, 0.3008, 0.8174], ["O", 0.9259, 0.8142, 0.5519], ["O", 0.6552, 0.4205, 0.7355], ["O", 0.5067, 0.5772, 0.8863], ["Ta", 0.2429, 0.1352, 0.7437], ["O", 0.5641, 0.4944, 0.482], ["O", 0.2996, 0.8747, 0.8629], ["Y", 0.6949, 0.9183, 0.8915], ["O", 0.2999, 0.672, 0.9051], ["O", 0.9997, 0.1982, 0.9517], ["O", 0.8257, 0.2754, 0.5788], ["O", 0.7025, 0.518, 0.9584], ["Ta", 0.7992, 0.8479, 0.7847], ["O", 0.5272, 0.1592, 0.5645], ["Y", 0.7923, 0.1828, 0.9387], ["O", 0.3712, 0.37, 0.4555], ["Y", 0.1773, 0.9659, 0.6491], ["O", 0.9616, 0.5286, 0.4834], ["O", 0.9901, 0.3322, 0.8698], ["O", 0.0296, 0.3203, 0.6366], ["O", 0.2028, 0.1723, 0.8021], ["O", 0.6276, 0.1199, 0.4668], ["O", 0.3705, 0.8723, 0.9857], ["Ta", 0.9547, 0.015, 0.8451], ["O", 0.2019, 0.777, 0.5536], ["O", 0.9281, 0.056, 0.7909], ["O", 0.5616, 0.022, 0.6421], ["O", 0.2905, 0.4705, 0.8427], ["O", 0.2555, 0.0521, 0.9547], ["O", 0.7893, 0.2809, 0.4909], ["Y", 0.6169, 0.6257, 0.5235], ["O", 0.7622, 0.7535, 0.9246], ["Ta", 0.6553, 0.6357, 0.9178], ["Y", 0.4576, 0.4195, 0.7198], ["O", 0.427, 0.9039, 0.5747], ["O", 0.7578, 0.5374, 0.5531], ["O", 0.1123, 0.1972, 0.7176], ["O", 0.0962, 0.1089, 0.8705], ["O", 0.9375, 0.7883, 0.7614], ["O", 0.7514, 0.946, 0.7363], ["O", 0.3648, 0.1021, 0.8541], ["O", 0.0498, 0.2296, 0.5524], ["O", 0.3626, 0.252, 0.7456], ["Y", 0.417, 0.0982, 0.9192], ["O", 0.8215, 0.8425, 0.6437], ["O", 0.3409, 0.6589, 0.7419], ["O", 0.2361, 0.7865, 0.6805], ["O", 0.7028, 0.7183, 0.7834], ["O", 0.4925, 0.916, 0.9045], ["O", 0.73, 0.5441, 0.8675], ["Y", 0.0472, 0.722, 0.5076], ["O", 0.031, 0.0374, 0.5951], ["O", 0.2996, 0.6319, 0.6169], ["O", 0.0269, 0.0232, 0.4859], ["O", 0.9709, 0.5687, 0.8575], ["O", 0.5596, 0.1846, 0.8046], ["O", 0.1682, 0.4906, 0.7675], ["Ta", 0.6298, 0.0656, 0.7692], ["Y", 0.9301, 0.1036, 0.7159], ["Ta", 0.9029, 0.9139, 0.5956], ["O", 0.5243, 0.7102, 0.9498], ["Ta", 0.6375, 0.2502, 0.8574], ["O", 0.8788, 0.1225, 0.6514], ["Y", 0.1266, 0.7368, 0.8829], ["Ta", 0.8621, 0.4452, 0.853]]}, "definitions": "The barrier for holes is the channel's valence edge less the insulator's, and that for electrons is the insulator's conduction edge less the channel's. By our own rule, the glass's valence edge passes over one filled level for every 20 anions, which in oxides usually puts it 0.2 to 0.7 eV under the highest, and with nitrogen can put it further. Its conduction edge passes over up to as many empty levels that are spread over fewer than ten atoms.", "run_times": ["r²SCAN and HSE06 on the channel's crystal in our DFT code (8 atoms): 227 s on 16 vCPUs (AMD EPYC).", "melt, quench and vibrations of the glass with PET-MAD, 6 runs (96 atoms): 1,339 to 1,531 s each on 4 vCPUs (AMD EPYC).", "r²SCAN relaxation of the glass in our DFT code, 6 runs (96 atoms): 94 to 526 s each on 16 vCPUs (AMD EPYC, Intel Xeon).", "levels of the glass in our DFT code, once with HSE06 and twice with dielectric-dependent PBE0, 6 runs (96 atoms): 187 to 313 s each on 16 vCPUs (AMD EPYC, Intel Xeon).", "melt and quench of the insulator on the channel with PET-MAD, 10 runs (218 atoms): 567 to 1,190 s each on 16 vCPUs (AMD EPYC, Intel Xeon).", "r²SCAN relaxation of the stack in our DFT code, 10 runs (218 atoms): 176 to 530 s each on 16 vCPUs (AMD EPYC, Intel Xeon)."]}